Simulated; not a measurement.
{"material": "ZrO2 with Ge on 6.25% of the cation sites, stress-free", "series": ["Fluorite oxides with 2 Ge on cation sites, in a cell of 32 formula units, stress-free: the host changes", "ZrO2 with 2 X on cation sites, in a cell of 32 formula units, stress-free: the element X changes", "ZrO2 with n Ge on cation sites, in a cell of 32 formula units, stress-free: the number n changes", "ZrO2 with 2 Ge on cation sites, in a cell of 32 formula units, stress-free: the dopants' arrangement changes"], "method": "Plane-wave PAW DFT in our DFT code, with static nuclei, in a neutral periodic cell of 32 formula units, Zr30Ge2O64. Structures were searched with the learned potential PET-MAD, which also proposed the steps, and relaxed on r²SCAN+rVV10's forces at the k-point (¼, ¼, ¼). Values in r²SCAN, PBEsol and LDA are each relaxed again in that functional, on its own lattice, and HSE06's are single points on the r²SCAN+rVV10 structures. Energies, gaps and charges are taken on four k-points that include Γ, after a search for lower electronic states, which also tries spin in the main method, and in the others if the gap is narrow. A gap is between the last filled and the first empty level there, a defect's included. The smooth cutoff is centred at 570 eV, or 510 eV in HSE06. The cell's edges are free and its angles held, but for the monoclinic phase's own. The polar phase's long axis is a, its polar and spacer layers alternate along b, and its polar axis is c. Space groups are those of the pure oxides. Each phase was tested for a plateau by relaxing its atoms further, towards 0.001 eV/Å, and then its cell if they moved, and any fall of over 0.5 meV per formula unit was kept. The cations are in one fixed quasi-random arrangement. Coordinations are Hoppe's effective ones, with their weighted bond lengths. The search for the tetragonal phase leans against forms in which Hf and Zr lose their eighth bond, and of two searches for a sevenfold phase, one that keeps it whole is preferred to one that half collapses. Two cells' levels are lined up by the mean electrostatic potential at their O atoms. There is no vibrational, surface or interface energy.", "known_errors": ["The checks against measurements give mean differences, for r²SCAN+rVV10 unless another method is named. Our marks were set beforehand. A value's is in brackets, and changes between compositions or stresses have to be within 50% of their size, with 80% going the right way.", "The polar phase's lattice constants, against measured ones of HfO2 with Ce, Y or Zr and of ZrO2: 0.6% off on 16 values (mark 1%). This met our marks.", "The HSE06 gap, against a film of Hf0.5Zr0.5O2: 6% too high on 1 value (mark 10%). This met our marks.", "The tetragonal phase's energy over the monoclinic's at 0 K, against the heats of that change in hot HfO2 and ZrO2: 28% too high on 2 values (mark 30%); the change is 98% off. This missed our marks.", "Whether the dopants with which one lab found a high remanent polarisation (Y, La, Sr, Ba, Nd, Sm and Er) favour polar over monoclinic HfO2, at 6.25%, more than those with a low one (Al, Ga, In, Mg, Co and Ni): 42 of 42 pairs go the right way. This met our marks. The order within either group wasn't tested.", "Which way HfO2's phases move with more Y, Sr, Ba, Mg or Ce, against experiment: 5 of 6 go the right way. This met our marks. The wrong one is Mg's.", "Other dopants weren't checked, nor the effects of vacancies or strain.", "VASP's r²SCAN+rVV10 differs by 6% on 23 energies (of 36 meV per formula unit on average).", "In undoped crystals, on 33 energies (of 47 meV per formula unit on average), the differences from the RPA are 6% for r²SCAN+rVV10, 33% for r²SCAN, 13% for PBEsol, 35% for LDA and 50% for HSE06.", "A doped cell's stress-free phases are searched twice, the second time harder. So a lower form may remain.", "Another quasi-random arrangement of the dopants changed 84 energies between phases by 24% on average, and 28 meV per formula unit at most."], "energy_over_the_polar_phase_meV_per_formula_unit": {"monoclinic (P2₁/c)": {"r²SCAN+rVV10": -28.2, "r²SCAN": -42.4, "PBEsol": -45.9, "LDA": -34.7, "HSE06": -55.8, "methods_agree_on_the_sign": "yes"}, "antipolar orthorhombic (Pbca)": {"r²SCAN+rVV10": 13.5, "r²SCAN": 21.9, "PBEsol": 12.7, "LDA": 6.5, "HSE06": 27.2, "methods_agree_on_the_sign": "yes"}, "tetragonal (P4₂/nmc)": {"r²SCAN+rVV10": -19.9, "r²SCAN": -14.9, "PBEsol": -15.5, "LDA": -33.2, "HSE06": -13.5, "methods_agree_on_the_sign": "yes"}}, "lowest_of_these": {"r²SCAN+rVV10": "monoclinic", "r²SCAN": "monoclinic", "PBEsol": "monoclinic", "LDA": "monoclinic or tetragonal (within 2 meV)", "HSE06": "monoclinic"}, "r²SCAN+rVV10_over_the_polar_phase_in_two_other_quasi_random_arrangements_searched_once_meV_per_formula_unit": [{"monoclinic": -29.7, "antipolar": 15.8, "tetragonal": 3.8}, {"monoclinic": -23.7, "antipolar": 12.4, "tetragonal": -26.4}], "changes": {"from": "ZrO2, stress-free", "the monoclinic (P2₁/c) phase's energy over the polar phase's, in meV per formula unit": {"r²SCAN+rVV10": 6.0, "r²SCAN": 8.0, "PBEsol": 6.8, "LDA": 4.8, "HSE06": 6.9, "methods_agree_on_the_sign": "yes"}, "the antipolar orthorhombic (Pbca) phase's energy over the polar phase's, in meV per formula unit": {"r²SCAN+rVV10": 27.3, "r²SCAN": 31.9, "PBEsol": 23.9, "LDA": 19.7, "HSE06": 34.6, "methods_agree_on_the_sign": "yes"}, "the tetragonal (P4₂/nmc) phase's energy over the polar phase's, in meV per formula unit": {"r²SCAN+rVV10": -46.7, "r²SCAN": -45.3, "PBEsol": -41.5, "LDA": -43.3, "HSE06": -45.2, "methods_agree_on_the_sign": "yes"}, "the polar phase's gap, in eV": {"r²SCAN+rVV10": -0.09, "r²SCAN": -0.06, "PBEsol": -0.21, "LDA": -0.23, "HSE06": -0.08, "methods_agree_on_the_sign": "yes"}, "the polar phase's last filled and first empty levels, in eV": {"HSE06": [0.01, -0.07]}}, "phases": {"polar orthorhombic (Pca2₁)": {"search": "PET-MAD relaxed 51 starts, of which 51 kept this phase, and r²SCAN+rVV10 refined 3.", "r²SCAN+rVV10": {"a_b_c_A": [5.296, 5.042, 5.069], "volume_per_cation_site_A3": 33.84, "by_element": {"Ge": {"coordination": 5.4, "bond_A": 1.911, "bader_charge_e": 2.52}, "Zr": {"coordination": 6.5, "bond_A": 2.135, "bader_charge_e": 2.69}, "O": {"coordination": 3.2, "bond_A": 2.115, "bader_charge_e": -1.34}}, "mean_anion_shifts_from_fluorite_A": {"tetragonal_along_a": 0.386, "polar_along_c": 0.234, "antipolar_along_c": 0.258}, "rms_shift_from_the_pure_phase_A": 0.15}, "r²SCAN": {"a_b_c_A": [5.318, 5.053, 5.082]}, "PBEsol": {"a_b_c_A": [5.279, 5.033, 5.058]}, "LDA": {"a_b_c_A": [5.228, 4.998, 5.02]}, "gap_eV": {"r²SCAN+rVV10": 4.31, "r²SCAN": 4.34, "PBEsol": 3.66, "LDA": 3.67, "HSE06": 5.44}}, "monoclinic (P2₁/c)": {"search": "PET-MAD relaxed 51 starts, of which 51 kept this phase, and r²SCAN+rVV10 refined 2.", "r²SCAN+rVV10": {"a_b_c_A": [5.35, 5.126, 5.151], "angles_deg": [90.0, 90.0, 98.7], "volume_per_cation_site_A3": 34.91, "by_element": {"Ge": {"coordination": 5.5, "bond_A": 1.92, "bader_charge_e": 2.52}, "Zr": {"coordination": 6.5, "bond_A": 2.132, "bader_charge_e": 2.68}, "O": {"coordination": 3.3, "bond_A": 2.116, "bader_charge_e": -1.34}}}, "r²SCAN": {"a_b_c_A": [5.368, 5.14, 5.161], "angles_deg": [90.0, 90.0, 98.8]}, "PBEsol": {"a_b_c_A": [5.327, 5.115, 5.157], "angles_deg": [90.0, 90.0, 99.1]}, "LDA": {"a_b_c_A": [5.27, 5.073, 5.129], "angles_deg": [90.0, 90.0, 99.0]}, "gap_eV": {"r²SCAN+rVV10": 4.07, "r²SCAN": 4.1, "PBEsol": 3.41, "LDA": 3.38, "HSE06": 5.16}, "last_filled_and_first_empty_levels'_shifts_from_the_polar_phase_eV": {"HSE06": [0.02, -0.26]}}, "antipolar orthorhombic (Pbca)": {"search": "PET-MAD relaxed 51 starts, of which 51 kept this phase, and r²SCAN+rVV10 refined 4.", "r²SCAN+rVV10": {"a_b_c_A": [5.228, 5.025, 5.067], "volume_per_cation_site_A3": 33.28, "by_element": {"Ge": {"coordination": 5.8, "bond_A": 1.946, "bader_charge_e": 2.49}, "Zr": {"coordination": 6.8, "bond_A": 2.146, "bader_charge_e": 2.69}, "O": {"coordination": 3.3, "bond_A": 2.127, "bader_charge_e": -1.34}}}, "r²SCAN": {"a_b_c_A": [5.237, 5.039, 5.082]}, "PBEsol": {"a_b_c_A": [5.218, 5.016, 5.057]}, "LDA": {"a_b_c_A": [5.18, 4.98, 5.016]}, "gap_eV": {"r²SCAN+rVV10": 3.84, "r²SCAN": 3.84, "PBEsol": 3.26, "LDA": 3.3, "HSE06": 4.97}, "last_filled_and_first_empty_levels'_shifts_from_the_polar_phase_eV": {"HSE06": [0.12, -0.35]}}, "tetragonal (P4₂/nmc)": {"search": "PET-MAD relaxed 51 starts, of which 51 kept this phase, and r²SCAN+rVV10 refined 2.", "r²SCAN+rVV10": {"a_b_c_A": [5.201, 5.068, 5.076], "volume_per_cation_site_A3": 33.45, "by_element": {"Ge": {"coordination": 4.0, "bond_A": 1.798, "bader_charge_e": 2.48}, "Zr": {"coordination": 6.5, "bond_A": 2.145, "bader_charge_e": 2.7}, "O": {"coordination": 3.0, "bond_A": 2.104, "bader_charge_e": -1.34}}, "rms_shift_from_the_pure_phase_A": 0.16, "share_of_Hf_and_Zr_with_eight_bonds_of_those_that_vacancies_allow": 1}, "r²SCAN": {"a_b_c_A": [5.231, 5.081, 5.083]}, "PBEsol": {"a_b_c_A": [5.177, 5.057, 5.067]}, "LDA": {"a_b_c_A": [5.093, 5.019, 5.041]}, "gap_eV": {"r²SCAN+rVV10": 4.63, "r²SCAN": 4.64, "PBEsol": 4.07, "LDA": 4.06, "HSE06": 5.78}, "last_filled_and_first_empty_levels'_shifts_from_the_polar_phase_eV": {"HSE06": [-0.09, 0.25]}}, "non-polar orthorhombic (Pbcn)": {"search": "PET-MAD relaxed 51 starts, of which 49 kept this phase, and r²SCAN+rVV10 refined 2.", "not_found": "In r²SCAN+rVV10 it relaxed to a structure nearer to the tetragonal phase. It ended 0.16 Å rms from the pure tetragonal phase, with 0 atoms over 0.7 Å from its sites, and 7% of the way to the antipolar phase. That end lies at -19.9 meV per formula unit from the polar phase."}}, "r²SCAN+rVV10_structure_of_the_polar_phase": {"cell_A": [[10.592, 0.0, 0.0], [0.0, 10.084, 0.0], [0.0, 0.0, 10.137]], "fractional_positions": {"Ge": "0.0294 0.9940 0.0078; 0.2202 0.4965 0.2647", "Zr": "0.0157 0.0088 0.4997; 0.9885 0.2342 0.2412; 0.9808 0.2388 0.7528; 0.0203 0.5079 0.0036; 0.0073 0.5031 0.5028; 0.9883 0.7449 0.2558; 0.9854 0.7469 0.7518; 0.2396 0.0095 0.2492; 0.2321 0.0039 0.7569; 0.2661 0.2546 0.0099; 0.2637 0.2401 0.5026; 0.2318 0.5097 0.7453; 0.2703 0.7379 0.0020; 0.2604 0.7361 0.4913; 0.5086 0.0100 0.0002; 0.5122 0.0081 0.4980; 0.4899 0.2513 0.2536; 0.4808 0.2452 0.7497; 0.5208 0.5131 0.9943; 0.5151 0.5054 0.4975; 0.4889 0.7425 0.2475; 0.4802 0.7421 0.7425; 0.7356 0.0069 0.2442; 0.7292 0.0096 0.7480; 0.7631 0.2444 0.9960; 0.7665 0.2400 0.4950; 0.7412 0.5064 0.2479; 0.7372 0.5125 0.7477; 0.7682 0.7513 0.0002; 0.7623 0.7443 0.5000", "O": "0.1433 0.1415 0.1274; 0.1153 0.1427 0.3778; 0.1365 0.1434 0.6326; 0.0856 0.1199 0.8841; 0.0768 0.4043 0.1810; 0.1836 0.4077 0.4223; 0.0678 0.4057 0.6731; 0.1788 0.4031 0.9177; 0.1629 0.6229 0.1359; 0.1080 0.6330 0.3760; 0.1321 0.6450 0.6260; 0.1139 0.6462 0.8818; 0.0701 0.9047 0.1640; 0.1750 0.8994 0.4135; 0.0677 0.9079 0.6724; 0.1786 0.9068 0.9340; 0.3916 0.1226 0.1298; 0.3635 0.1052 0.3783; 0.3846 0.1061 0.6284; 0.3490 0.1181 0.8801; 0.3185 0.3674 0.1844; 0.4330 0.3373 0.4323; 0.3171 0.3454 0.6746; 0.4318 0.3473 0.9289; 0.4110 0.6311 0.1058; 0.3490 0.5990 0.3518; 0.3822 0.6070 0.6128; 0.3634 0.6076 0.8661; 0.3247 0.8526 0.1695; 0.4279 0.8366 0.4258; 0.3121 0.8414 0.6706; 0.4252 0.8520 0.9122; 0.6418 0.1432 0.1236; 0.6142 0.1416 0.3723; 0.6335 0.1455 0.6224; 0.5989 0.1412 0.8748; 0.5746 0.4088 0.1714; 0.6798 0.4039 0.4205; 0.5674 0.4114 0.6767; 0.6851 0.4105 0.9203; 0.6518 0.6411 0.1233; 0.6112 0.6393 0.3727; 0.6342 0.6427 0.6215; 0.6142 0.6502 0.8713; 0.5700 0.9076 0.1716; 0.6788 0.9074 0.4221; 0.5656 0.9067 0.6707; 0.6792 0.9127 0.9276; 0.9026 0.0972 0.1009; 0.8662 0.1057 0.3637; 0.8851 0.1075 0.6167; 0.8389 0.1324 0.8546; 0.8257 0.3384 0.1731; 0.9320 0.3403 0.4189; 0.8203 0.3497 0.6654; 0.9328 0.3502 0.9248; 0.9001 0.6106 0.1291; 0.8601 0.6085 0.3780; 0.8854 0.6116 0.6273; 0.8652 0.6182 0.8778; 0.8204 0.8403 0.1811; 0.9302 0.8431 0.4279; 0.8166 0.8435 0.6781; 0.9340 0.8659 0.9282"}}, "run_times": ["one phase's search with PET-MAD, and its r²SCAN+rVV10 relaxations in our DFT code, 15 runs (96 atoms): 198 to 347 s each on 4 vCPUs (AMD EPYC).", "one phase's search with PET-MAD, and its r²SCAN+rVV10 relaxations in our DFT code, 5 runs (96 atoms): 180 to 361 s each on 8 vCPUs (AMD EPYC).", "tighter r²SCAN+rVV10 relaxations of the phases in our DFT code, 12 runs (96 atoms): 48 to 110 s each on 8 vCPUs (AMD EPYC, Intel Xeon).", "r²SCAN+rVV10 single points in our DFT code, with a search for lower electronic states and Bader charges (96 atoms): 605 s on 16 vCPUs (AMD EPYC).", "the phases, bands and saddle relaxed again in r²SCAN, in our DFT code, with steps from PET-MAD (96 atoms): 1,986 s on 8 vCPUs (AMD EPYC).", "tighter r²SCAN relaxations of the phases in our DFT code (96 atoms): 410 s on 8 vCPUs (Intel Xeon).", "r²SCAN single points in our DFT code, with a search for lower electronic states (96 atoms): 320 s on 16 vCPUs (AMD EPYC).", "the phases, bands and saddle relaxed again in PBEsol, in our DFT code, with steps from PET-MAD (96 atoms): 1,337 s on 8 vCPUs (AMD EPYC).", "tighter PBEsol relaxations of the phases in our DFT code (96 atoms): 129 s on 8 vCPUs (AMD EPYC).", "PBEsol single points in our DFT code, with a search for lower electronic states (96 atoms): 74 s on 16 vCPUs (AMD EPYC).", "the phases, bands and saddle relaxed again in LDA, in our DFT code, with steps from PET-MAD (96 atoms): 1,176 s on 8 vCPUs (AMD EPYC).", "tighter LDA relaxations of the phases in our DFT code (96 atoms): 113 s on 8 vCPUs (AMD EPYC).", "LDA single points in our DFT code, with a search for lower electronic states (96 atoms): 66 s on 16 vCPUs (AMD EPYC).", "HSE06 single points in our DFT code, with a search for lower electronic states (96 atoms): 53 s on one H200.", "r²SCAN+rVV10 single points in our DFT code, with a search for lower electronic states, 2 runs (96 atoms): 115 to 132 s each on 8 vCPUs (AMD EPYC)."]}